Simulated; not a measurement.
{"formula": "Ni2Si", "space_group": "Cmcm", "property": "relaxed structure and formation energy", "method": {"name": "r²SCAN", "program": "dft", "known_error": "On alloys and other crystals with few anions or none in our tests, it missed measured formation enthalpies by 0.05 eV per atom and volumes by 1.5% on average. Its competing phases and elements may have used one too. Put on one zero, their energies agreed within 0.13 meV per atom in nine of ten, but about one magnetic run in fifty ended in another state."}, "notes": ["A learned potential took the relaxation's first steps, and DFT finished it. No distortion of lower symmetry was looked for, except any that an order of spins or orbitals brings, so the crystal may be unstable against one.", "The hull is built from a list of measured and predicted phases of these elements, in the same method. Most of those were relaxed by a learned potential and then loosely by DFT, which in a few left the potential's cell as it was.", "In our tests the cohesive energies of 22 transition metals missed by 0.4 eV per atom on average, and a compound carries its elements' errors in proportion.", "The states at the Fermi level are averaged over about 0.1 eV.", "A label such as Ni1 counts that element's sites, in the structure's order.", "The formation energy is relative to ferromagnetic fcc Ni and diamond Si."], "structure": {"cell": {"a": 3.327, "b": 10.678, "c": 3.587}, "sites": [["Ni", "4c", 0, 0.0744, 0.25], ["Ni", "4c", 0, 0.7544, 0.25], ["Si", "4c", 0, 0.4008, 0.25]], "relaxed_in": "r²SCAN", "before_relaxation": {"source": "a calculated one from the Alexandria database", "space_group": "Cmcm", "cell": {"a": 3.36, "b": 10.847, "c": 3.618}, "sites": [["Ni", "4c", 0, 0.0741, 0.25], ["Ni", "4c", 0, 0.7543, 0.25], ["Si", "4c", 0, 0.4, 0.25]]}}, "values": {"formation_energy_eV_per_atom": -0.438, "energy_above_hull_meV_per_atom": 91, "cohesive_energy_eV_per_atom": 5.1, "band_gap_eV": 0.0, "states_at_fermi_level_per_eV_per_atom": 0.55, "unenhanced_sommerfeld_coefficient_mJ_per_K2_per_mol_of_atoms": 1.31, "density_g_per_cm3": 7.58, "volume_Å3_per_atom": 10.62, "magnetic_order": "none", "dimensions_of_bonding": 3, "is_polar": false, "nearest_neighbours_Å": {"Ni–Si": 2.28, "Ni–Ni": 2.4}, "neighbours": {"Ni1": "6 Ni (2 at 2.40, 2 at 2.54 and 2 at 2.56 Å) and 6 Si (4 at 2.46 and 2 at 2.49 Å) [cuboctahedron]", "Ni2": "4 Si (2 at 2.28 and 2 at 2.44 Å) and 8 Ni (4 at 2.45, 2 at 2.54 and 2 at 2.56 Å) [cuboctahedron]", "Si": "10 Ni at 2.28 to 2.49 Å"}, "shortest_distances_of_other_pairs_Å": {"Si–Si": 2.78}, "lowest_mixture_of_other_formulas": [{"formula": "Ni5Si2", "space_group": "P6_3cm", "share_of_atoms": 0.583, "formation_energy_eV_per_atom": -0.472, "structure_is_by_analogy": true}, {"formula": "Ni3Si2", "space_group": "Cmcm", "share_of_atoms": 0.417, "formation_energy_eV_per_atom": -0.504, "structure_is_from": "the Materials Project"}], "energy_above_that_mixture_meV_per_atom": 47}, "measured": ["Measured on Ni2Si (Pnma): band gap 0 eV (metallic, no gap).", "Measured on Ni2Si (Pnma): density 7.4 g/cm³ (300 K).", "Measured on Ni2Si (Pnma): density 7.405 g/cm³ (X-ray).", "Measured on Ni2Si (orthorhombic, Pnma): density 7.4 g/cm³ (298 K).", "Measured on Ni2Si (orthorhombic, Pnma): formation enthalpy -34.1 kcal/mol (298 K).", "Measured on Ni2Si (anti-PbCl2 type, low-temperature form, Pnma): formation enthalpy -132 kJ/mol (298 K).", "Measured on Ni2Si (anti-PbCl2 type, low-temperature form, Pnma): formation enthalpy -132 kJ/mol, or -0.455 eV/atom (298 K).", "Measured on SiNi2 (P63/mmc): volume 10.22 Å³/atom (diffraction).", "Measured on SiNi2 (P63/mmc): volume 10.51 Å³/atom (diffraction)."], "notes_on_the_results": {"notes": ["The crystal lies 91 meV per atom above another structure of this formula, a measured one (COD 2310985) in space group Pnma. That structure has a formation energy of −0.529 eV per atom and 10.7 Å³ per atom, and is listed with 12 atoms in its primitive cell. On its own mesh of k-points, that structure's gap is zero in r²SCAN.", "No lower state came from starting with parallel or opposed spins."]}, "run_times": {"relaxation_and_ground_state": ["The learned potential PET-OMat, first guess at the structure, which DFT may not use (6 atoms): 16 s on 4 vCPUs (AMD EPYC).", "r²SCAN single point, 10 runs: from 6 s (6 atoms, 540 k-points, light settings) to 27 s (12 atoms, 240 k-points, spin-polarised, light settings) on 4 vCPUs (AMD EPYC), summing to 2.6 min.", "r²SCAN single point, 2 runs (12 atoms, spin-polarised, light settings): 12 s (240 k-points) and 19 s (270 k-points) on 16 vCPUs (AMD EPYC).", "r²SCAN relaxation (6 atoms, 576 k-points, 6 steps): 19 s on 4 vCPUs (AMD EPYC).", "r²SCAN relaxation (6 atoms, 1,350 k-points, 6 steps): 18 s on 16 vCPUs (AMD EPYC).", "r²SCAN single point with band energies (6 atoms, 672 k-points, bands at 550 k-points): 16 s on 16 vCPUs (AMD EPYC).", "Together these used 30 vCPU-minutes."]}}